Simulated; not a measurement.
{"formula": "Na2UO4", "space_group": "Cmmm", "property": "refractive index and optical absorption", "method": {"name": "r²SCAN with spin–orbit coupling, by independent particles, with the shift that would give HSE06's gap without the coupling, and without excitons, local fields or phonons", "program": "dft", "known_error": "In our tests it missed 15 measured gaps of compounds of Tl, Pb or Bi by 0.4 eV on average, mostly too low, and eight refractive indices were 4% too high."}, "notes": ["Each transition is smeared by 0.1 eV, which limits how well an onset is placed.", "The remaining notes are on the crystal's structure and ground state.", "Where empty 5f levels set the gap, that in r²SCAN can be far narrower than a hybrid functional's, and we haven't tested it against measurement.", "With spin–orbit coupling a gap in r²SCAN is usually too narrow, so it needn't be nearer the real one than the gap without."], "caution": "Some of these results are doubtful; see the notes after them.", "structure": {"cell": {"a": 6.679, "b": 9.696, "c": 3.491}, "sites": [["Na", "4e", 0.25, 0.25, 0], ["U", "2c", 0.5, 0, 0.5], ["O", "4g", 0.306, 0, 0], ["O", "4j", 0, 0.3004, 0.5]], "relaxed_in": "r²SCAN", "starting_structure": "a calculated one from the Materials Project"}, "values": {"refractive_index_at_long_wavelengths": 1.77, "electronic_permittivity": 3.14, "refractive_index_at_589_nm": 1.81, "refractive_index_at_589_nm_by_polarisation": {"along a": 1.65, "along b": 1.84, "along c": 1.93}, "birefringence_at_long_wavelengths": 0.248, "birefringence_at_589_nm": 0.278, "abbe_number": 29, "onset_of_direct_absorption_at_1_per_μm_eV": 4.27, "onset_above_band_gap_eV": 0.56, "onset_of_direct_absorption_at_10_per_μm_eV": 4.64, "direct_absorption_at_589_nm_per_μm": 0, "efficiency_of_an_ideal_solar_cell_0.5_μm_thick_by_direct_absorption_percent": 0.2}, "ground_state": {"method": "r²SCAN", "program": "dft", "energy_above_hull_meV_per_atom": 56, "magnetic_order": "none"}, "notes_on_the_results": {"notes": ["Every transition is moved up by 1.73 eV, which without the coupling would make the least direct gap 4.02 eV, as in HSE06. The coupling narrows r²SCAN's least direct gap by 0.31 eV, to 1.97 eV, which the shift makes 3.70 eV. It narrows r²SCAN's band gap by 0.31 eV, and the same change turns the 4.02 eV in HSE06 into 3.70 eV.", "Direct absorption that is under 1 per μm, but can still matter in a thick piece, begins at the least direct gap of 3.70 eV.", "Some polarisation reaches 1 per μm at 3.98 eV, and at 4.40 eV all of them do, a spread of 0.42 eV. By axis, it is first reached at 4.40 eV along a, 4.38 eV along b and 3.98 eV along c.", "Up to 11 eV, the mean ε₂, smoothed by 0.1 eV, has 6 peaks, of which the lowest in energy and the most prominent are 0.86 at 4.7 eV, 2.7 at 6.3 eV, 4.7 at 9.7 eV and 3.7 at 10.7 eV.", "Without the coupling, by the same functional and shift, absorption would reach 1 per μm at 4.66 eV, which is 0.64 eV above its band gap of 4.02 eV; the spread between polarisations would be 0.72 eV; the index at 589 nm would be 1.82; the Abbe number would be 29.1; a film's efficiency would be 0.0%.", "With an empty 5f shell, the real absorption can begin far under HSE06's gap. UO₃'s begins about 1 eV under it (Wei et al., Chem. Sci. 16, 6744, 2025), and uranyl salts absorb from 2.5 eV (Skrodzki et al., Sci. Rep. 8, 11629, 2018), though our HSE06 gives UO₂F₂ a gap of 5.0 eV. r²SCAN misplaces the f levels of uranium, so the transitions from or to them are unreliable.", "The remaining notes are on the crystal's structure and ground state.", "The crystal lies 56 meV per atom above another structure of this formula, one from the Materials Project in space group Pbam."]}, "run_times": {"this_property": ["r²SCAN single point (7 atoms, 105 k-points): 6 s on 4 vCPUs (Intel Xeon).", "HSE06 single point with band energies (7 atoms, 105 k-points, bands at 5 k-points): 40 s on 16 vCPUs (AMD EPYC).", "r²SCAN+SOC single point with band energies (7 atoms, 105 k-points, with a search for the band edges over many further k-points): 8 s on 16 vCPUs (AMD EPYC).", "r²SCAN+SOC single point with independent-particle optics (7 atoms, 250 k-points, 16,000-point k-mesh for the optics, 72 empty bands): 16 min on 32 vCPUs (AMD EPYC).", "r²SCAN single point with independent-particle optics (7 atoms, 250 k-points, 16,000-point k-mesh for the optics, 64 bands): 49 s on 16 vCPUs (AMD EPYC).", "r²SCAN single point with independent-particle optics (7 atoms, 144 k-points, 72-point k-mesh for the optics, 64 bands, k·p interpolation between the k-points): 54 s on 4 vCPUs (Intel Xeon).", "Together these used 8.9 vCPU-hours."]}}